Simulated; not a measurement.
{"material": "amorphous Si₆₂P₂₀Zn₁₈ oxide", "nominal_atomic_percent": {"O": 65.75, "P": 6.85, "Si": 21.23, "Zn": 6.16}, "how_its_cells_were_made": "The learned potential PET-MAD-S 1.6 cooled 6 melts of about 99 atoms (starting temperature 3900 to 4400 K) at 87 to 96 K/ps, with its pressure corrected to DFT's, to 45% of their starting temperature, and then to 300 K in a few ps. VASP, in r²SCAN+rVV10 without spin, then relaxed each glass's atoms and volume at 0 K. Springs kept the hot anions from pairing. So fast a quench leaves more disorder than a real glass has, and the composition may really crystallise or unmix.", "cell": "Number 2 of 6. One cell's values scatter about the glass's.", "atoms_in_the_cell": {"O": 68, "P": 8, "Si": 21, "Zn": 6}, "structure": {"method": "A learned potential's quench, last relaxed in r²SCAN+rVV10 by our DFT code.", "cubic_cell_side_angstrom": 11.096, "positions_angstrom": {"O": [[9.71, 5.55, 1.68], [9.21, 10.95, 9.83], [0.07, 8.32, 0.18], [5.27, 1.09, 4.91], [7.25, 1.5, 10.57], [2.68, 1.05, 5.48], [2.48, 0.58, 0.33], [8.01, 1.59, 5.64], [10.14, 8.55, 5.61], [3.01, 2.98, 2.22], [3.95, 6.64, 8.86], [0.63, 0.67, 9.74], [0.97, 6.13, 1.21], [9.81, 6.02, 6.11], [1.75, 8.36, 2.05], [7.86, 8.27, 8.12], [5.54, 2.48, 2.81], [8.98, 6.9, 9.93], [3.98, 3.3, 4.7], [5.04, 3.62, 9.14], [11.04, 4.36, 7.46], [0.31, 5.64, 3.65], [4.33, 0.31, 2.73], [7.05, 10.14, 6.3], [8.29, 2.85, 1.22], [4.23, 9.15, 9.12], [3.05, 7.94, 6.8], [7.64, 3.85, 10.01], [3.07, 1.6, 9.24], [5.05, 7.07, 1.34], [1.07, 0.99, 3.46], [8.63, 7.95, 1.43], [4.19, 8.74, 3.04], [2.4, 7.52, 10.87], [1.91, 5.65, 6.31], [2.53, 7.23, 4.34], [6.6, 5.88, 8.99], [4.51, 5.95, 5.67], [6.68, 8.83, 2.55], [6.88, 0.45, 3.15], [9.58, 2.37, 10.15], [0.39, 3.85, 1.83], [5.77, 4.79, 0.28], [1.41, 5.97, 8.96], [7.63, 7.58, 5.67], [5.52, 8.11, 7.12], [9.06, 6.9, 3.76], [9.16, 2.28, 3.58], [2.2, 9.89, 4.08], [10.33, 0.86, 1.05], [6.46, 7.99, 10.29], [9.72, 3.53, 5.57], [7.84, 10.29, 0.86], [3.18, 5.03, 10.79], [7.35, 3.81, 4.71], [7.19, 5.83, 2.26], [1.36, 2.77, 10.66], [8.97, 9.9, 3.05], [7.6, 0.98, 8.06], [4.93, 9.54, 0.57], [2.52, 3.81, 8.03], [6.39, 10.44, 9.54], [4.4, 2.25, 7.09], [9.48, 10.8, 6.84], [4.84, 4.93, 2.8], [0.64, 10.65, 5.91], [11.09, 9.04, 8.05], [8.45, 4.42, 7.54]], "P": [[1.91, 1.42, 10.32], [8.21, 2.71, 10.84], [5.52, 0.99, 3.35], [9.66, 4.62, 6.76], [8.5, 2.81, 4.83], [1.24, 7.65, 0.78], [8.09, 9.33, 1.99], [0.04, 5.28, 2.27]], "Si": [[6.17, 4.57, 9.82], [2.76, 6.22, 9.88], [3.77, 2.88, 8.44], [8.6, 6.58, 2.29], [5.72, 5.65, 1.62], [4.02, 1.9, 5.58], [10.65, 9.7, 6.67], [7.54, 7.2, 9.35], [2.66, 8.53, 3.42], [4.25, 3.45, 3.08], [7.65, 0.3, 9.53], [9.19, 7.31, 5.29], [7.0, 8.58, 6.78], [1.56, 0.11, 4.74], [1.45, 4.97, 7.67], [5.23, 8.6, 1.85], [5.48, 9.28, 10.17], [4.17, 8.0, 7.97], [8.02, 0.3, 6.67], [3.07, 6.66, 5.75], [10.28, 0.88, 10.53]], "Zn": [[5.86, 4.87, 5.14], [8.43, 0.83, 2.03], [10.87, 2.1, 2.51], [2.15, 3.98, 0.8], [10.31, 8.13, 9.45], [2.62, 0.98, 2.18]]}}, "density": {"method": "The volume that VASP's r²SCAN+rVV10 gave after the learned potential's quench.", "known_error": "It was 4% from the measured density (root mean square) in 45 oxide glasses and dense films.", "g_per_cm3": 2.82}, "thermal_conductivity": {"method": "Calculated by the harmonic theory of Allen and Feldman, in r²SCAN+rVV10 without spin, by our plane-wave PAW DFT code. That relaxed the cell's atoms again at its volume, to 0.003 eV/Å, and found its force constants by perturbation theory, at 500 eV and Γ. They were interpolated to 4×4×4 wavevectors, with the long-ranged forces of the Born charges. A mode's diffusivity sums its couplings to the others by the heat flux, and we gave that sum's delta function a Gaussian's standard deviation of 1.4 meV, which is four spacings of the lower half of the modes. The modes have Bose–Einstein statistics, and the structure is frozen at every temperature. Anharmonicity, the long free paths of sound waves, any electrons' heat and a film's interfaces are left out.", "known_error": "It usually reads low, and it failed its check on films. For about 55 bulk oxide glasses at room temperature, it gave a median 0.8 of the measured value, and 0.65 to 1.1 for eight in ten. About a quarter of those were measured as diffusivities, which we multiplied by our own heat capacities. For 19 oxide and nitride films the median was 0.8 too, but that range was 0.5 to 1.6, and it predicted the changes between one laboratory's films no better than assuming none. In–Zn and In–Ga–Zn oxides read 0.45 to 0.75, and no oxide of Hf or Zr could be checked. Other temperatures are nearly unchecked, and the cold values can be much lower still, as Si₃N₄'s was at 100 K.", "at_300_k_w_per_m_k": 0.822, "along_x_y_and_z_at_300_k_w_per_m_k": [0.852, 0.807, 0.809], "by_temperature_w_per_m_k": {"100 K": 0.45, "150 K": 0.597, "200 K": 0.697, "250 K": 0.768, "300 K": 0.822, "400 K": 0.898, "500 K": 0.946, "600 K": 0.979}}, "dielectric_response": {"method": "Perturbation theory in r²SCAN+rVV10 by our DFT code, on a shifted 2×2×2 mesh, with the ions' part from the harmonic modes at Γ. One soft mode can dominate that part in a cell.", "known_error": "These weren't themselves checked against measurements. In 356 oxide cells both constants were a median 2% above those of a method in VASP, whose static constant erred by about 25% against measured oxides. That one was 1.6 to 1.8 times too high for five of nine films with much La or Zr, and only 0.4 to 0.6 of the four highest measured constants, those of Nb₂O₅, SrTa₂O₆, LaLuO₃ and a bismuth borate.", "electronic_dielectric_constant": 2.43, "static_dielectric_constant": 5.79, "mean_born_charges_e": {"O": -1.62, "P": 3.46, "Si": 3.32, "Zn": 2.08}}, "run_times": ["r²SCAN+rVV10 relaxation, perturbation theory with a field and Allen–Feldman sums in our DFT code (103 atoms): 450 s on 16 vCPUs (AMD EPYC)."]}